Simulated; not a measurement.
{"formula": "BaTc2O8", "space_group": "C2/m", "property": "band gap", "method": {"name": "HSE06, without phonons or spin–orbit coupling, but for the values that name the coupling", "program": "dft"}, "notes": ["HSE06's band edges were sought on its k-mesh, at points where the ground state's bands lie at or near their edges, and where its own levels pointed to a narrower gap. So a place that symmetry doesn't fix is usually taken from those bands, and is only rough.", "Coordinates of k are in the reciprocal axes of the conventional cell."], "values": {"band_gap_eV": 4.58, "gap_type": "indirect", "valence_top_at": "zone-boundary point k = (0.5, 0.5, −0.5)", "conduction_bottom_at": "zone-boundary point k = (0.5, 0.5, 0)", "least_direct_gap_eV": 4.72, "least_direct_gap_at": "near k = (0.57, 0, −0.12)", "band_gap_with_spin_orbit_eV": 4.58}, "structure": {"cell": {"a": 7.412, "b": 7.699, "c": 7.329, "beta": 120.27}, "sites": [["Ba", "2a", 0, 0, 0], ["Tc", "4i", 0.383, 0, 0.6937], ["O", "4i", 0.1833, 0, 0.7443], ["O", "4i", 0.2814, 0, 0.4248], ["O", "8j", 0.0351, 0.3198, 0.81]], "relaxed_in": "r²SCAN", "starting_structure": "a calculated one from the Alexandria database"}, "ground_state": {"method": "r²SCAN", "program": "dft", "energy_above_hull_meV_per_atom": 0, "band_gap_eV": 3.55, "magnetic_order": "none"}, "notes_on_the_results": {"notes": ["Spin–orbit coupling doesn't change the gap in r²SCAN on this structure, and so is taken not to change HSE06's."], "on_the_method": {"known_error": "In our tests on 35 oxides of early transition metals to which it gave over 4 eV, HSE06's gap was always wider than the measured one, mostly an edge of absorption, by 1.0 eV on average."}}, "run_times": {"this_property": ["HSE06 single point with band energies (11 atoms, 32 k-points, bands at 6 k-points): 6 s on 16 vCPUs (AMD EPYC).", "r²SCAN+SOC single point with band energies (11 atoms, 54 k-points, with a search for the band edges over many further k-points): 13 s on 16 vCPUs (Intel Xeon).", "Together these used 5.1 vCPU-minutes.", "Of these, the runs added for a study of the band edges with spin–orbit coupling (methods run: r²SCAN+SOC) used 3.5 vCPU-minutes.", "A calculation may also rest on runs that weren't added for it."]}}